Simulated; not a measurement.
{"title": "A matched pair for the selective deposition of HfO₂: HfCl₄, with no inhibitor, on H-terminated SiGe and on SiO₂", "precursor": "HfCl₄ [hafnium tetrachloride]", "series": ["Selective deposition: HfCl₄ [hafnium tetrachloride], with no inhibitor, on two surfaces. The first is each member in turn, and the second is amorphous SiO₂ with 4.1 OH per nm²", "Selective deposition: each precursor, with no inhibitor, on two surfaces. The first is Si₀.₅Ge₀.₅(100)-(2×1), with one H on each dimer atom, and the second is amorphous SiO₂ with 4.1 OH per nm²"], "method": "Plane-wave PAW DFT, on periodic slabs. Learned potentials quenched any glass and proposed the poses and paths, and r²SCAN+rVV10 refined the lowest, so it gives the structures, bond lengths and charges. The other functionals' energies are single points on those structures, with hybrids only where the slab has a gap. A lower pose or path may exist, and only a few sorts of first reaction were searched.", "known_errors": "Such calculations failed our test of whether they predict a measured selectivity. A kinetic rule, which we fixed beforehand, turned their energies into a call of growth on one surface, on the other, or with no selectivity. It was right for 22 of 50 published cases (44%), where always saying “no selectivity” is right for 25. Of the 25 selective cases it got 6 and had 3 backwards, and it called 9 of the other 25 selective. Where all the functionals agreed it was right for 19 of 38. On 24 further cases it got 11, as does that same guess. This tests the slabs, the energies and that rule together, and says nothing of any one energy's accuracy. The simpler comparisons of rates that are given here weren't tested themselves, and neither they nor the methods' agreement should be read as a forecast of whether or where a film grows. Each surface is one small, ideal patch, which is taken to stay as it is. A rate is that of the most reactive site that was found, however scarce, so a face with few such sites can seem as reactive as one with many. Steps, grain boundaries, dirt, later reactions, the precursor's decomposition in the gas and the growth of nuclei are left out, so a ratio of first steps' rates isn't a film's selectivity. This method's transition states missed our check against measurements: r²SCAN+rVV10 put 18 of 19, mostly of small molecules on silicon and metals, lower against the gas than experiments do, and was off by 0.38 eV on average (76% of their mean size, or 3.7 decades in a rate at 250 °C), and rev-vdW-DF2 by 0.30 eV (59%). A second check judged r²SCAN+rVV10's mean errors by pass marks that we fixed beforehand. Its measurements are mostly of small molecules, and its desorptions mostly of weakly bound ones, near 200 K. The 55 free-energy barriers to desorption from metals were 22% off, mostly too high, which passes, but is no better than guessing one value for all (rev-vdW-DF2 was 30% off, mostly too low, and misses). Without Au and Ag r²SCAN+rVV10's error is 32%, which would miss. The 31 on bare oxides and graphite were 18% off, which passes (rev-vdW-DF2 was 29% off, and misses). The 20 prefactors of desorption were 1.5 decades off, mostly too high, which only just passes, but is no better than guessing one value for all. The 16 free-energy barriers to a first reaction on metals were 26% off, mostly too low, which misses (rev-vdW-DF2 was 26% off, mostly too low, and misses). The 14 free-energy barriers to a layer's decomposition on metals were 51% off, mostly too high, which misses, and is no better than guessing one value for all (rev-vdW-DF2 was 50% off, and misses). The worst was four times too high, in a perfect layer that left its fragments no free site, and 3 more layers gave no value. The 10 chances that a precursor reacts at a collision were 4.2 decades off, too high in 8, which misses, and is no better than guessing one value for all (rev-vdW-DF2 was 4.0 decades off, too high in 8, and misses). About half of those references are our estimates from the dose that saturates a face, whereas the calculation is for its best site. The 12 chances that H₂ or CH₄ reacts at a collision with a metal were 1.6 decades off, too high in 12, which passes (rev-vdW-DF2 was 1.0 decades off, too high in 10, and passes). The 43 full layers' densities were 27% off, which misses. On metals the outcome was right for 42 of 43 molecules that react on heating, and 18 of 27 that leave whole, which misses. Another 5 of its slowest cases hadn't ended. No rate was checked for a precursor of Mo, Ru or Hf, on a native oxide, or for any precursor on a layer. Our H-terminated SiGe(100) is taken to keep all its H, but a dimer's loss of H₂ costs only 1.7 eV on average in r²SCAN+rVV10. So a hot face has some bare dimers, whose reactions are left out, and can outweigh those that are given. The SiO₂ slab isn't in its lowest form. The values here count from the slab as it was prepared, unless they say otherwise.", "definitions": "Energies are electronic ones, in eV, with no zero-point term. A binding energy, a top and a reaction energy count from the surface and the molecule apart, and are negative where they lie lower. A reaction's top is its highest saddle, or what stands in for one, and its products may lie higher still. Its barrier is that top above the whole molecule's bound state, as it's given. No barrier was searched between that state and the gas or a path's start, so the desorption barrier is taken as the binding's size. A reaction's values are those of the site where its path was followed, and its product may lie lower at another. A table of the fastest reaction's rates takes each method's own fastest at each temperature. A star marks what is bound to the surface, and ·H a molecule or ligand that has taken up a hydrogen.", "rates": {"about": "Rates are by transition-state theory, from each named method's energies on r²SCAN+rVV10's structures, with a value for each temperature. The spread is the range of the methods' logarithms. rev-vdW-DF2 and optB88-vdW are close kin, so their agreement shows little. Gases are ideal, with their translation, rigid rotation, symmetry number and spin. Calculated vibrations are r²SCAN+rVV10's harmonic ones, of the whole molecule and of the surface's light atoms that it engages. A small imaginary one counts as real, and any under 50 cm⁻¹ is raised to that. Estimated vibrations come from a rule of ours, which turns a gas's rigid motions into soft vibrations and is fitted to calculated ones, so their prefactors are only typical ones. On 919 calculated states, most of them outside that fit, it misses the free energy's thermal part by 12% on average (about 13-fold in a rate at 280 °C), and by far more with bulky ligands, so it's shifted to match a like calculated state where there is one. Every site is taken to cover 0.2 nm², to match the calculated one, to ignore its neighbours and to trap each molecule that strikes it while it's empty. Desorption follows from that by detailed balance. “At once” marks a constant over kT/h, about 10¹³ s⁻¹, where this theory fails and no spread is given. A reaction's rate is how fast an unreacted site is converted for good, if that were its only reaction. A product can fall back until its by-product leaves, or until a further step uses it up, which is assumed to take a second. Only the time that a site spends unreacted is counted, so a rate can exceed that step's. The rate includes the wait for a molecule, so it can't exceed the collisions, and methods that all reach that limit may still differ on the barrier. Tunnelling, other conformers and a weakly bound molecule's free gliding are left out, so the spread isn't the whole error. These are single steps on an ideal face, and not rates of growth.", "celsius": [150, 250, 350], "pressures_Pa": {"precursor": 10}}, "surfaces": {"H-terminated SiGe": {"is": "Si₀.₅Ge₀.₅(100)-(2×1), with one H on each dimer atom", "note": "The alloy is one random arrangement, with each layer half Ge and every dimer Si–Ge, whereas Ge gathers at a real face.", "slab's_band_edges_from_the_vacuum_eV": {"r²SCAN+rVV10": {"highest_filled": -5.06, "lowest_empty": -3.38}, "HSE06-D3(BJ)": {"highest_filled": -5.27, "lowest_empty": -3.2}}}, "SiO₂": {"is": "amorphous SiO₂ with 4.1 OH per nm²", "note": "This is one patch of 1.5 nm² of one glass, whose sites differ from each other and from other patches'. It has strained small rings, and hollows about 5 Å deep.", "slab's_band_edges_from_the_vacuum_eV": {"r²SCAN+rVV10": {"highest_filled": -8.15, "lowest_empty": -1.93}, "HSE06-D3(BJ)": {"highest_filled": -9.09, "lowest_empty": -1.75}}}}, "precursor_on_the_clean_surfaces": {"H-terminated SiGe": {"cell": "1.22 nm², 80 atoms before the gas, 2×2 k-points and 510 eV", "whole_molecule": {"held_by": "no bond or hydrogen bond, going by distances", "shortest_distances_Å": {"its Hf to the face's H": 2.31}, "binding_energy_eV": {"r²SCAN+rVV10": -0.51, "rev-vdW-DF2": -0.44, "optB88-vdW": -0.6, "HSE06-D3(BJ)": -0.74, "ωB97M-V": -0.63, "spread": "0.30 eV (59%)"}, "vibrations": "calculated", "desorption": {"log10_prefactor_per_second_at_250_C": 16.3, "log10_rate_constant_per_second": {"r²SCAN+rVV10": [11.4, 12.4, 13.0], "rev-vdW-DF2": [12.2, 13.0, "at once"], "optB88-vdW": [10.3, 11.5, 12.2], "HSE06-D3(BJ)": [8.6, 10.1, 11.1], "ωB97M-V": [10.0, 11.2, 12.0], "spread": [3.6, 2.9, null]}}}, "fastest_reaction_by_r²SCAN+rVV10_at_250_C": {"equation": "Si–H* + HfCl₄ → Si–Cl* + HfHCl₃", "sort": "a swap of its Cl for the hydrogen of the face's Si–H", "lengths_at_its_top_Å": {"Si–H, parting": 2.01, "Si–Cl, forming": 2.22, "Hf–H, forming": 1.88}, "barrier_eV": {"r²SCAN+rVV10": 1.16, "rev-vdW-DF2": 1.09, "optB88-vdW": 1.14, "HSE06-D3(BJ)": 1.14, "ωB97M-V": 1.24, "spread": "0.15 eV (13%)"}, "top_eV": {"r²SCAN+rVV10": 0.65, "rev-vdW-DF2": 0.64, "optB88-vdW": 0.53, "HSE06-D3(BJ)": 0.39, "ωB97M-V": 0.61, "spread": "0.26 eV (40%)"}, "reaction_energy_with_the_by_product_in_the_gas_eV": {"r²SCAN+rVV10": 1.18, "rev-vdW-DF2": 1.1, "optB88-vdW": 1.09, "HSE06-D3(BJ)": 1.08, "ωB97M-V": 1.07, "spread": "0.11 eV (9%)"}, "desorption_barrier_of_the_by_product_eV": {"r²SCAN+rVV10": 0.66, "rev-vdW-DF2": 0.56, "optB88-vdW": 0.67, "HSE06-D3(BJ)": 0.83, "ωB97M-V": 0.72, "spread": "0.27 eV (41%)"}, "vibrations": "calculated", "log10_prefactor_per_second_at_250_C": 12.0}, "log10_rate_of_the_fastest_reaction_per_site_per_second": {"r²SCAN+rVV10": [-9.1, -7.2, -6.1], "rev-vdW-DF2": [-8.8, -7.2, -5.9], "optB88-vdW": [-7.9, -6.2, -5.0], "HSE06-D3(BJ)": [-7.6, -5.3, -4.2], "ωB97M-V": [-8.4, -6.8, -5.8], "spread": [1.5, 1.9, 1.9]}, "other_reactions": [{"equation": "Ge–H* + HfCl₄ → Ge–Cl* + HfHCl₃", "r²SCAN+rVV10": {"top_eV": 0.7, "reaction_energy_with_the_by_product_in_the_gas_eV": 1.35}}, {"equation": "Ge–H* + HfCl₄ → Ge–HfCl₃* + HCl", "r²SCAN+rVV10": {"top_eV": 0.94, "reaction_energy_with_the_by_product_in_the_gas_eV": 1.17}}]}, "SiO₂": {"cell": "1.45 nm², 101 atoms before the gas, 1×1 k-points and 540 eV", "whole_molecule": {"held_by": "2 bonds between its Hf and the face's O and 2 hydrogen bonds between its Cl and the face's H", "shortest_distances_Å": {"its Hf to the face's O": 2.32, "its Cl to the face's H": 2.36}, "its_most_stretched_bond": "Hf–Cl, by 6%", "bader_charge_of_the_bound_molecule_e": -0.04, "binding_energy_eV": {"r²SCAN+rVV10": -1.32, "rev-vdW-DF2": -1.03, "optB88-vdW": -1.28, "HSE06-D3(BJ)": -1.36, "ωB97M-V": -1.44, "spread": "0.41 eV (31%)"}, "vibrations": "calculated", "desorption": {"log10_prefactor_per_second_at_250_C": 17.4, "log10_rate_constant_per_second": {"r²SCAN+rVV10": [3.0, 5.7, 7.6], "rev-vdW-DF2": [6.4, 8.5, 9.9], "optB88-vdW": [3.5, 6.2, 8.0], "HSE06-D3(BJ)": [2.5, 5.4, 7.3], "ωB97M-V": [1.6, 4.6, 6.7], "spread": [4.8, 3.9, 3.2]}}}, "fastest_reaction_by_r²SCAN+rVV10_at_250_C": {"equation": "O–H* + HfCl₄ → O–HfCl₃* + HCl", "sort": "exchange of its Cl with the face's O–H", "lengths_at_its_top_Å": {"O–H, parting": 1.39, "H–Cl, forming": 1.43, "Hf–O, forming": 2.1}, "barrier_eV": {"r²SCAN+rVV10": 0.59, "rev-vdW-DF2": 0.57, "optB88-vdW": 0.59, "HSE06-D3(BJ)": 0.63, "ωB97M-V": 0.72, "spread": "0.15 eV (25%)"}, "top_eV": {"r²SCAN+rVV10": -0.73, "rev-vdW-DF2": -0.47, "optB88-vdW": -0.69, "HSE06-D3(BJ)": -0.73, "ωB97M-V": -0.72, "spread": "0.26 eV (36%)"}, "reaction_energy_with_the_by_product_in_the_gas_eV": {"r²SCAN+rVV10": -0.56, "rev-vdW-DF2": -0.43, "optB88-vdW": -0.59, "HSE06-D3(BJ)": -0.66, "ωB97M-V": -0.67, "spread": "0.24 eV (43%)"}, "desorption_barrier_of_the_by_product_eV": {"r²SCAN+rVV10": 0.5, "rev-vdW-DF2": 0.4, "optB88-vdW": 0.49, "HSE06-D3(BJ)": 0.43, "ωB97M-V": 0.49, "spread": "0.10 eV (20%)"}, "vibrations": "calculated", "log10_prefactor_per_second_at_250_C": 12.5}, "log10_rate_of_the_fastest_reaction_per_site_per_second": {"r²SCAN+rVV10": [4.2, 4.1, 4.0], "rev-vdW-DF2": [4.1, 3.7, 3.1], "optB88-vdW": [4.2, 4.1, 4.0], "HSE06-D3(BJ)": [4.2, 4.1, 4.0], "ωB97M-V": [4.1, 4.1, 4.0], "spread": [0.1, 0.4, 0.9]}}}, "comparison": {"about": "These are calculated steps on ideal slabs, and no forecast of whether or where a film grows, even where the methods agree. A rule that we built on such steps called 22 of 50 published cases of selective deposition rightly (44%), where always saying “no selectivity” gets 25. What follows comes from the same states as the rates above. The precursor's uptake is how often an empty site gains it for at least a second. Where the bound molecule stays that long, every collision is assumed to count, less any that a calculated saddle before that state turns back. Otherwise it's the collisions times the chance of its likeliest reaction that leaves its central atom there. It has a range where a product can fall back or carry that atom off, or where the whole molecule, if it ignored its neighbours, would fill most sites but leaves within a second, as the further step that uses that state up takes a second or no time. Where r²SCAN+rVV10 has a by-product leave within that second, its calculated exit is the further step, and gives no range.", "log10_of_the_precursor's_uptake_on_H-terminated SiGe_over_that_on_SiO₂": {"r²SCAN+rVV10": ["-15.5 to -12.9", "-13.2 to -11.3", "-11.5 to -10.1"], "rev-vdW-DF2": ["-15.1 to -12.7", "-12.5 to -10.7", "-10.3 to -8.9"], "optB88-vdW": ["-14.0 to -11.0", "-11.9 to -9.7", "-10.5 to -8.7"], "HSE06-D3(BJ)": ["-12.2 to -9.9", "-10.5 to -8.9", "-9.3 to -8.1"], "ωB97M-V": ["-16.0 to -12.5", "-13.6 to -10.9", "-11.9 to -9.8"], "spread": [3.8, 3.1, 2.6]}, "at_250_C": "By r²SCAN+rVV10, on H-terminated SiGe the precursor is taken up by reacting (Ge–H* + HfCl₄ → Ge–HfCl₃* + HCl), at about 10^-9 s⁻¹, or at about 10^-7 s⁻¹ if the product of another path (Si–H* + HfCl₄ → Si–Cl* + HfHCl₃), which can fall back or desorb, is used up at once. On H-terminated SiGe every H is taken to stay, but some may leave as H₂ at this temperature, and the uptake at the freed atoms, which is left out, could be far faster and so overturn any lead of the other face's. On SiO₂ the precursor is taken up by reacting (O–H* + HfCl₄ → O–HfCl₃* + HCl), at about 10^4 s⁻¹. Its calculated uptake is at least tenfold faster on SiO₂ by all 5 methods."}, "run_times": {"about": "Measured hours of all the calculations that this pair draws on, most of which other records share. A card is a GPU.", "programs": ["dft", "dft", "PET-MAD-S 1.6.0", "simple-dftd3 1.7"], "r²SCAN+rVV10": {"core_hours": 132.12}, "rev-vdW-DF2": {"core_hours": 7.95}, "optB88-vdW": {"core_hours": 8.78}, "HSE06-D3(BJ)": {"core_hours": 56.34, "card_hours": 0.02}, "ωB97M-V": {"core_hours": 210.45, "card_hours": 0.05}, "searches, and other runs": {"core_hours": 78.84, "card_hours": 0.08}}}